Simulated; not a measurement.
{"formula": "La3Au4Al4", "space_group": "Immm", "property": "Bader charges", "method": {"name": "r²SCAN, with Bader's analysis of the density", "program": "our DFT code", "known_error": "In our tests on over 100 crystals, our DFT code's and VASP's mean charges of an element differed by 0.01 e in the median, and by about 0.3 e at most, in perchlorates, where our DFT code's match a calculation with all the electrons."}, "notes": ["Sites are numbered by element in the order of the structure's list, and are given only where an element's atoms differ by 0.05 e or more.", "A Bader charge is not an oxidation state: in a salt it's usually smaller, and in an alloy it also counts how the atoms share the space.", "Our own script averages the atoms' charges, and gives any maximum of the density on a bond between two like atoms of a non-metal or metalloid to those atoms.", "Electrons between the atoms, as in an electride, count as an atom's unless the density has a maximum there.", "The values leave out spin–orbit coupling."], "values": {"mean_charges_e": {"La": 1.58, "Au": -2.45, "Al": 1.27}, "charges_of_unlike_sites_e": {"La1": 1.62, "La2": 1.56, "Au1": -1.93, "Au2": -2.98, "Al1": 1.57, "Al2": 0.96}, "mean_basin_volumes_Å3": {"La": 23.0, "Au": 33.9, "Al": 12.2}}, "structure": {"cell": {"a": 4.287, "b": 4.406, "c": 26.813}, "sites": [["La", "2a", 0, 0, 0], ["La", "4j", 0.5, 0, 0.3499], ["Au", "4i", 0, 0, 0.4475], ["Au", "4j", 0.5, 0, 0.1963], ["Al", "4i", 0, 0, 0.2504], ["Al", "4j", 0.5, 0, 0.1005]], "relaxed_in": "r²SCAN", "starting_structure": "a calculated one from the Alexandria database"}, "ground_state": {"method": "r²SCAN", "program": "our DFT code", "energy_above_hull_meV_per_atom": 9, "magnetic_order": "none"}, "run_times": {"this_property": ["Our DFT code, r²SCAN single point with Bader charges (11 atoms, 400 k-points): 14 s on 16 vCPUs (AMD EPYC)."]}}